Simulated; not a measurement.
{"formula": "In2AsP", "space_group": "R3m", "property": "point defect", "of": {"defect": "C on P's site"}, "method": {"name": "HSE06 supercell at one k-point, with the atoms held where r²SCAN+rVV10 left them after a search in PBEsol, and corrected for its size", "program": "VASP 6.6.1, with our DFT code for the band gap and the permittivities, and pydefect 0.10.1 for the correction", "known_error": "Only two deep acceptors' levels were checked, which were 0.06 and 0.13 eV deeper than measured."}, "notes": ["Only the nearest neighbours are listed, so longer bonds may be left out.", "A shallow level's depth isn't the hybrid's own, since the model takes its mass and permittivity from the study in r²SCAN."], "caution": "Some of these results are doubtful; see the notes after them.", "values": {"host_band_gap_eV": 0.83, "stable_charges": [0, -1], "transition_levels": [{"charges": "0/-1", "above_valence_band_eV": 0.02, "below_conduction_band_eV": 0.81, "kind": "shallow acceptor"}]}, "structure": {"cell": {"a": 4.23, "c": 20.728}, "sites": [["In", "3a", 0, 0, 0], ["In", "3a", 0, 0, 0.4955], ["As", "3a", 0, 0, 0.6224], ["P", "3a", 0, 0, 0.1231]], "relaxed_in": "r²SCAN+rVV10", "starting_structure": "a calculated one from the Alexandria database"}, "ground_state": {"method": "r²SCAN+rVV10", "program": "our DFT code", "energy_above_hull_meV_per_atom": 6, "magnetic_order": "none"}, "notes_on_the_results": {"notes": ["Charges from +1 to −1 were calculated, in a supercell of 48 atoms whose images lie 11.2 Å apart. There, at one mean-value k-point, away from Γ, VASP relaxed eight defect structures with PBEsol, and then, with r²SCAN+rVV10, the best at each charge that the defect held. A relaxation stops, often at its first step in the second functional, once it is predicted to gain under 4 meV more in the first or 8 meV in the second, and that gain is counted. One that runs out of steps may have up to 50 meV left. The size correction (after Kumagai and Oba) uses a static permittivity of 13.9 to 14.0 by axis. Across a direct gap of only 0.54 eV that permittivity may be too large, and so the correction too small.", "VASP then ran HSE06 on two of the defect's structures and on the perfect cell, with the atoms held. Those are the states that were stable in r²SCAN or might become so, and the hybrid hasn't tested any other charge. The valence-band top is the perfect cell's highest level, moved by r²SCAN's step from its k-point to the true top, and the gap of 0.8 eV is HSE06's by our DFT code.", "As the Fermi level rises through the gap, the defect's charge goes from 0 to −1. (0/−1) is shallow: no deeper state of its hole was found, and a hydrogen-like model with a calculated band mass of 0.33 free-electron masses binds it by roughly 0.023 eV. No positive state was found to be stable in the gap.", "Counting from the valence-band top, the study from r²SCAN+rVV10's energies, in the same gap, has (0/−1) shallow, about 0.023 eV from the valence-band top by a hydrogen-like model.", "At a charge of −1, it has 4 In at 2.24 Å, where P had 4 In at 2.57 Å.", "In HSE06 some of the charge is in a band at a charge of 0, so that state is left out.", "These further numbers aren't settled. A state at a charge of 0 isn't counted, since some of the charge is in a band. If it is counted, then by HSE06's own states, at 0 and −1, (0/−1) lies 0.12 eV above the valence-band top. The energy of so spread a hole depends on the cell. At its one k-point, the perfect crystal's highest filled level lies 0.16 eV below the valence-band top, and the hole gains up to 0.10 eV by exchange with itself.", "Another form of this crystal is 4 meV per atom lower, so this one may be unstable to a distortion that this supercell can't hold.", "The remaining notes are on the crystal's structure and ground state.", "At its size, the gap in r²SCAN+rVV10 is typically 20 to 40% too narrow, by our tests, and can be under half the real one."]}, "run_times": {"this_property": ["Our DFT code, r²SCAN single point, 2 runs (4 atoms): 6 s (108 k-points) and 7 s (392 k-points) on 4 vCPUs (AMD EPYC).", "Our DFT code, r²SCAN single point with band energies, 5 runs (4 atoms): from 6 s (242 k-points, bands at 19 k-points) to 13 s (242 k-points, bands at 150 k-points) on 4 vCPUs (AMD EPYC), summing to 38 s.", "Our DFT code, HSE06 single point with band energies (4 atoms, 196 k-points, bands at 2 k-points): 26 s on 16 vCPUs (AMD EPYC).", "Our DFT code, r²SCAN DFPT Γ-point phonons, permittivity and Born charges with their ground state (4 atoms, 392 k-points, further k-points of its own for the field's response): 47 s on 16 vCPUs (AMD EPYC).", "pydefect, finite-size charge corrections, 8 runs: 2 to 3 s each on 4 vCPUs (AMD EPYC), summing to 17 s.", "Its runs, timed or not, include those on the perfect crystal, and the semilocal search for the defect's structures."]}}